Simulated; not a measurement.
{"formula": "Mg2IrSn", "space_group": "P6_3/mmc", "property": "barrier to an atom's migration", "of": {"atom": "Mg", "mechanism": "vacancy", "path": "the easiest"}, "method": {"name": "r²SCAN in a supercell, on paths from nudged elastic bands in the learned potential PET-MAD", "program": "The DFT code, with UPET 0.3.1 and ASE 3.30 for the paths", "known_error": "For vacancies in eight pure metals in our tests, plain r²SCAN missed measured barriers by 0.12 eV on average."}, "notes": ["The barrier is the least energy, above the lowest form of one isolated vacancy, at which the hops that were found join into an endless path. The energy to make the vacancy, its binding to other defects, and zero-point motion are left out.", "The supercell has 72 atoms and repeats every 11.7 Å, with the crystal's lattice held. The vacancy is neutral, since the crystal is a metal.", "The potential's own figures and the size corrections come from structures that the learned potential PET-MAD relaxed and DFT didn't. The potential was trained on r²SCAN.", "Only hops between Mg's own sites were tried, though in an alloy a path through another element's may be lower.", "Each energy has its own size correction, for the strain between the defect and its periodic copies, which the potential finds in a cell of 288 atoms.", "The search follows a limited number of forms and hops, and can miss a lower path.", "Fixed settings of the search for hops, unless a run says otherwise: BFGS relaxes the defect's forms to 0.015 eV/Å or for 150 steps, whichever comes first. Each hop is first relaxed halfway along, in up to 5 of the roomiest ways past the atoms in between. Only hops that may bear on a barrier, and a few more, get a band, by one of those ways. Another way gets one only if its middle lies below that band's top, so a lower way can be missed. A band starts with 5 to 9 images between its ends, and has springs of 1 eV/Å² and the improved tangent. FIRE moves it to 0.3 eV/Å or for 25 steps, and then, with its top image climbing and looser limits for the others, to 0.04 eV/Å or for 80 steps. A band that passes a resting place is split there. A top image that hasn't settled is then moved on its own, by BFGS. A hop is given up if its ends relax to other places, if over 0.12 eV/Å is left on its top image, or if an atom jumps over 2.2 Å between images. In a larger cell BFGS relaxes each form and saddle to 0.01 eV/Å or for 110 steps, with a saddle kept from moving along its unstable mode, or along its band if none is found. It counts as lost there if its fastest atom's distance to one of its 4 nearest neighbours changes by over 0.3 Å. Any band still running 120 minutes into the search is stopped, and so is any relaxation at 180 minutes.", "Fixed settings of the denser bands in PET-MAD: up to 12 hops that still have no saddle, and may decide the easiest path or the barrier that was asked for, get such bands from two starts, and keep the lower. Those have 7 to 35 images between their ends, whatever number the run has set, and springs of 5 eV/Å². FIRE moves them whole for up to 250 steps, and only then do their top images climb, by BFGS. They are given up 220 minutes into the search, and in this potential the search's other two limits on time are 180 minutes longer than usual.", "Fixed settings of DFT's correction of a hop: it takes up to 10 quasi-Newton steps, which start from the potential's force constants and move no atom over 0.2 Å. They end once the next is predicted to change the energy by under 0.02 eV, or 0.06 after the last that is allowed, and that change is added. A saddle whose first forces reach 0.15 eV/Å (rms) is also tested by a step off it, if any step is left.", "The values leave out spin–orbit coupling."], "structure": {"cell": {"a": 4.533, "c": 8.618}, "sites": [["Mg", "4f", "1/3", "2/3", 0.576], ["Ir", "2c", "1/3", "2/3", 0.25], ["Sn", "2b", 0, 0, 0.25]], "relaxed_in": "r²SCAN", "starting_structure": "a calculated one from the Open Quantum Materials Database"}, "values": {"barrier_eV": 0.03, "path_crosses_the_crystal": "in the ab plane", "hops_calculated_in_DFT": [{"between": "two Mg sites", "length_Å": 2.93, "direction": "along ⟨2 −2 1⟩", "saddle_above_the_lowest_form_eV": 0.03}], "neighbours_of_the_moving_atom": {"at_the_limiting_saddle": "2 Ir at 2.65 Å, 4 Sn at 3.10 Å and 6 Mg at 3.26 to 3.77 Å", "nearest_other_atom_there": "Ir at 4.16 Å", "nearest_Ir_there_had_they_not_moved": "2.52 Å", "nearest_Ir_when_it_is_on_its_lattice_site": "4 at 2.81 to 3.02 Å"}, "size_correction_in_the_barrier_eV": 0.0, "by_the_learned_potential_alone": {"barrier_eV": 0.07, "energies_along_the_limiting_hop_without_size_correction_eV": [0.0, 0.04, 0.06, 0.07, 0.06, 0.04, 0.0], "limiting_hop_bows_by_Å": 0.0}}, "ground_state": {"method": "r²SCAN", "program": "dft", "energy_above_hull_meV_per_atom": 0, "magnetic_order": "none"}, "notes_on_the_results": {"notes": ["On the potential's vacancy and saddle, r²SCAN found forces of 0.06 eV/Å (rms). Relaxing them in r²SCAN moved atoms by up to 0.17 Å. That took 1 step for the vacancy and 1 step for the saddle.", "Of 2 candidate hops, the potential has a finished band for each. With no correction for the cell's size, it has the limiting hop's top at 0.07 eV. The lowest hop that this calculation left to the potential is one of 3.00 Å along c, with its top at 0.55 eV.", "Joining hops into one network in all three directions takes 0.48 eV, by a calculation that rests partly on structures which only the potential relaxed.", "In the supercell the potential has 0.07 eV for the saddle that limits its own easiest path, and on the same structures, with no atom moved, a second potential, PET-OMat, has 0.03 eV."]}, "run_times": {"this_property": ["The learned potential PET-MAD, relaxations and nudged elastic bands for a vacancy's hops, then single points of the smaller cell in PET-OMat (71 atoms, at least 2 paths, minima and saddles relaxed again with 287 atoms): 84 s on 16 vCPUs (AMD EPYC).", "The learned potential PET-MAD, finite-difference Hessian to precondition DFT's steps, 2 runs (71 atoms): 48 to 62 s each on 4 vCPUs (AMD EPYC).", "r²SCAN single point, 4 runs (71 atoms, 50 k-points): 41 s to 2.5 min each on 16 vCPUs, summing to 7.1 min.", "Together these used 2.4 vCPU-hours."]}}